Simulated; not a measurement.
{"formula": "Cs2NbNiS4", "space_group": "Fddd", "property": "refractive index and optical absorption", "method": {"name": "r²SCAN+rVV10 by independent particles, moved to HSE06's gap, without excitons, local fields, phonons or spin–orbit coupling", "program": "dft", "known_error": "We have no test on magnets, and in our tests on 54 other crystals with direct gaps over 1.2 eV, it missed the refractive index measured below the gap by 3% on average."}, "notes": ["HSE06 can open a false gap in a magnetic chalcogenide, pnictide or intermetallic compound of V, Cr, Fe, Co or Ni that is really a metal, or make a real gap far too wide: in one of our tests three times the measured one.", "The onsets share the error of HSE06's gap. In our tests on 44 magnetic insulators of 3d metals, HSE06 missed the measured gap, mostly an edge of absorption, by 0.7 eV on average, and was usually too wide.", "The remaining notes are on the crystal's structure and ground state.", "r²SCAN's large moments can open a gap in a chalcogenide or pnictide of Fe, Co or Ni that is really a metal, as FeSe is, though a real gap may also be over twice as wide.", "r²SCAN+rVV10 can choose the wrong magnetic order, or give one to a crystal that really has none."], "caution": "Some of these results are doubtful; see the notes after them.", "values": {"refractive_index_at_long_wavelengths": 2.08, "electronic_permittivity": 4.34, "refractive_index_at_589_nm": 2.18, "refractive_index_at_589_nm_by_polarisation": {"along a": 2.39, "along b": 2.09, "along c": 2.04}, "birefringence_at_long_wavelengths": 0.284, "birefringence_at_589_nm": 0.356, "abbe_number": null, "onset_of_direct_absorption_at_1_per_μm_eV": 2.59, "onset_above_band_gap_eV": 0.03, "onset_of_direct_absorption_at_10_per_μm_eV": 3.66, "direct_absorption_at_589_nm_per_μm": 0, "efficiency_of_an_ideal_solar_cell_0.5_μm_thick_by_direct_absorption_percent": 6.5}, "structure": {"origin_choice": 2, "cell": {"a": 5.582, "b": 13.78, "c": 24.763}, "sites": [["Cs", "16g", 0.125, 0.125, 0.4484], ["Ni", "8a", 0.125, 0.125, 0.125], ["Nb", "8b", 0.125, 0.125, 0.625], ["S", "32h", 0.1223, 0.2838, 0.3225]], "relaxed_in": "r²SCAN+rVV10", "starting_structure": "a calculated one from the Alexandria database"}, "ground_state": {"method": "r²SCAN+rVV10", "program": "dft", "energy_above_hull_meV_per_atom": 14, "magnetic_order": "antiferromagnetic"}, "notes_on_the_results": {"notes": ["Every transition is moved up by 1.93 eV, which makes the least direct gap 2.58 eV, as in HSE06. The band gap in HSE06 is 2.56 eV, and without phonons nothing is absorbed between the two.", "The transition across r²SCAN+rVV10's least direct gap is weak: its Kane energy 2|p|²/m is 0.01 eV, as a mean over polarisations (0.01 along a, 0.02 along b and 0.00 along c). That is summed over the 2 transitions within about 0.03 eV of the lowest. The first transition at that point whose mean Kane energy is 1 eV or more lies 2.85 eV higher.", "The polarisations' onsets lie close together: their spread, from where one reaches 1 per μm to where all do, is 0.05 eV.", "Up to 10 eV, the mean ε₂, smoothed by 0.1 eV, has 6 peaks, of which the lowest in energy and the most prominent are 0.47 at 2.7 eV, 5.0 at 5.3 eV, 5.1 at 5.9 eV and 6.1 at 7.7 eV.", "The mean index rises by 0.1498 from 656 to 486 nm, for an Abbe number of 7.9, which doesn't count, since the crystal absorbs at or near those wavelengths.", "Sunlight (AM1.5G) offers 5.5 mA/cm² above the band gap of 2.56 eV, of which a film 500 nm thick on a mirror, with no reflection at its front, absorbs 3.2. With only the radiative loss of a perfect absorber with that gap, a film's efficiency would be 6.5%. That is as uncertain as the absorption near the edge.", "The shift exceeds the gap that it corrects, so the strength of the absorption near the edge is uncertain. Where that absorption is strong, the index is uncertain too, even at long wavelengths. In a magnet one shift for all transitions is crude, and those within an ion's own shell, which colour many such crystals, are missing.", "The order of its spins splits polarisations that the given structure makes alike, so the spread of the onsets is unsure, and the birefringence may owe something to that order."]}, "run_times": {"this_property": ["HSE06 single point with band energies (32 atoms, 6 k-points, bands at 8 k-points, spin-polarised): 93 s on 32 vCPUs (AMD EPYC).", "r²SCAN+rVV10 single point with independent-particle optics (32 atoms, 60 k-points, 352 bands, k·p interpolation between the k-points, spin-polarised): 18 min on 16 vCPUs (Intel Xeon).", "r²SCAN+rVV10 single point with independent-particle optics (32 atoms, 60 k-points, 1 k-point for the optics, 90 empty bands, spin-polarised): 9.5 min on 16 vCPUs (Intel Xeon).", "Together these used 8.2 vCPU-hours."]}}